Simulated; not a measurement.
{"formula": "Mg6RhAu2", "space_group": "P-3m1", "property": "optical response and colour of a metal", "method": {"name": "r²SCAN", "program": "dft", "known_error": "In our tests on 21 metals, its reflectance near 633 nm missed the measured one by 4 percentage points in the median, but by 19 to 28 in copper, TiN and AuAl₂, and in an earlier test by 38 in VN."}, "notes": ["The spectrum is that of independent particles, without local fields or spin–orbit coupling. The free electrons' damping isn't calculated, but taken as 0.1 eV. The transitions between bands are smeared by 0.1 eV, and their lifetimes, which would smooth peaks and dips, are left out.", "A reflectance is a flat surface's at normal incidence, and the colour is that of its mirror reflection in daylight. They and ε are means over polarisations. The film is free-standing and has that mean ε, and the sunlight is AM1.5G. The sphere is far smaller than the wavelength, and a value for a range is a mean over photon energy. The dip is the lowest clear local minimum from 390 to 750 nm, and its place is only rough.", "r²SCAN puts the filled d bands of Au too high, so any transitions from them begin too low, in a true metal by some tenths of an eV.", "The lowest plasmon is taken as the first energy at which ε₁ rises through zero with an ε₂ under 2, or under 5 if that zero is sharp. The strongest peak of energy loss can lie far higher. Over 8 eV ε₁ often grazes zero, so the plasmon can be many eV wide, and another zero could have counted. Its energy hasn't been tested against measurement."], "structure": {"cell": {"a": 4.637, "c": 8.617}, "sites": [["Mg", "2c", 0, 0, 0.2987], ["Mg", "2d", "1/3", "2/3", 0.0847], ["Mg", "2d", "1/3", "2/3", 0.4382], ["Rh", "1a", 0, 0, 0], ["Au", "2d", "1/3", "2/3", 0.7595]], "relaxed_in": "r²SCAN", "starting_structure": "a calculated one from the Alexandria database"}, "values": {"unscreened_plasma_energy_of_free_electrons_eV": 6.3, "least_unscreened_plasma_energy_over_polarisations_eV": 5.93, "polarisation_of_plasmon_and_onset": "none, as they are those of the mean ε", "lowest_plasmon_eV": 10.79, "interband_onset_eV": null, "reflectance_percent": {"450 nm": 69, "550 nm": 68, "633 nm": 69, "650 nm": 69}, "permittivity_at_633_nm": {"ε1": -13, "ε2": 19}, "dip_in_reflectance": {"wavelength_nm": 740, "reflectance_percent": 65}, "interband_ε2": {"0.5 eV": 72, "0.75 eV": 59, "1 eV": 22, "1.25 eV": 17, "1.5 eV": 18, "2 eV": 18, "3 eV": 7.9, "5 eV": 3.3}, "plasmonic_quality_−ε1/ε2_at_633_nm": 0.69, "colour_CIELAB": {"L*": 86, "a*": 0, "b*": -1, "C*": 1}, "sunlight_absorbed_by_an_opaque_piece_percent": 26, "daylight_through_a_10_nm_film_percent": 23, "width_of_hyperbolic_range_eV": 0.0, "absorption_of_a_small_sphere_in_water_um2_per_um3": {"400 to 700 nm": 16, "700 to 1350 nm": 4.4}, "mean_interband_ε2_from_800_to_2500_nm": 35}, "ground_state": {"method": "r²SCAN", "program": "dft", "energy_above_hull_meV_per_atom": 84, "magnetic_order": "none"}, "notes_on_the_results": {"notes": ["The free electrons' plasma energy is 6.30 eV (6.5 across c and 5.9 along c). With the transitions between bands, the lowest plasmon lies at 10.79 eV, where the mean ε₁ rises through zero and ε₂, with the free electrons' part, is 1.3.", "Up to 8 eV, the mean ε₂ of the transitions between bands has a local peak of 22 at 1.8 eV. It is already over 1 at 0.3 eV, the lowest energy that is looked at, so no onset is given. A clear window, in which it stays under 1 just above the plasmon, is looked for only where the plasmon lies under 5 eV.", "The absorption of a small sphere of it in water has no strong, clear peak between 0.5 and 5 eV, but rises to 143 μm² per μm³ by 5 eV. The sphere's plasmon needs ε₁ near −3.5 and a small ε₂."]}, "run_times": {"this_property": ["r²SCAN single point with independent-particle optics (9 atoms, 450 k-points, 113 bands, k·p interpolation between the k-points): 76 s on 4 vCPUs (Intel Xeon)."]}}